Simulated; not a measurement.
{"formula": "Dy2Tl", "space_group": "Pmmn", "property": "magnetic ground state among collinear orders", "method": {"name": "r²SCAN", "program": "our DFT code", "known_error": "On metals with no moment on V to Ni or in an f shell in our tests, it told rightly whether a magnet has a net moment or is an antiferromagnet in 4 of 7, gave moments to 7 of 18 that have no magnetic order, and made weak magnets' moments several times too large. Its competing phases and elements may have used one too. Put on one zero, their energies agreed within 0.13 meV per atom in nine of ten, but about one magnetic run in fifty ended in another state."}, "notes": ["The moments are spins alone, and a site's is that within a sphere whose radius is about 0.4 of its atom's shortest bond.", "A label such as Dy3 counts that element's sites, in the structure's order.", "The values with spin–orbit coupling rest on a further run, with no atom moved and the spins started along c. All the others leave it out. That run, and the one without it on the same k-points, are VASP's in r²SCAN, since our DFT code can't add it with our PAW files that hold 4f electrons in the core. VASP's hold them there too.", "The polarisation is averaged over about 0.1 eV.", "Dy is calculated as trivalent, with its 4f electrons held in the core, so their moment and levels are left out. Its PAW file is pslibrary's, regenerated with an added f projector that was set by agreement with VASP.", "The ground state's values with spin–orbit coupling are our DFT code's without it, plus the changes that VASP finds in r²SCAN, since our DFT code can't add it with our PAW files that hold 4f electrons in the core."], "caution": "Some of these results are doubtful; see the notes after them.", "structure": {"origin_choice": 2, "cell": {"a": 5.39, "b": 6.694, "c": 9.235}, "sites": [["Dy", "2a", 0.25, 0.25, 0.078], ["Dy", "2b", 0.25, 0.75, 0.408], ["Dy", "4e", 0.25, 0.5126, 0.7421], ["Tl", "2a", 0.25, 0.25, 0.4163], ["Tl", "2b", 0.25, 0.75, 0.0782]], "relaxed_in": "r²SCAN", "starting_structure": "a measured one from the Crystallography Open Database"}, "values": {"magnetic_order_without_4f_moments": "ferromagnetic", "kind_of_order_is_decided_in_this_method": false, "net_moment_without_4f_moments_μB_per_formula_unit": 0.88, "magnetisation_without_4f_moments_T": 0.12, "site_moments_without_4f_moments_μB": {"Dy3": 0.31, "Dy1": 0.16, "Dy2": 0.17, "Tl1": -0.04}, "spin_polarisation_at_fermi_level_percent_without_4f_moments": 52, "with_spin_orbit": {"sizes_of_spin_moments_without_4f_moments_μB": {"Dy": {"from": 0.16, "to": 0.31}}, "net_spin_moment_without_4f_moments_μB_per_formula_unit": 0.88}, "without_it_on_the_same_k_points": {"sizes_of_spin_moments_without_4f_moments_μB": {"Dy": {"from": 0.16, "to": 0.3}}, "net_spin_moment_without_4f_moments_μB_per_formula_unit": 0.88}, "list_of_orders": [{"order": "parallel spins", "energy_meV_per_magnetic_atom": 0}, {"order": "spins opposed in 2/7 of the Dy–Dy pairs at 5.36 Å (0.3 μB on only 3/4 of the Dy)", "energy_meV_per_magnetic_atom": 3.6}, {"order": "spins opposed in 2/3 of the Dy–Dy pairs at 5.36 Å (0.3 μB on only half of the Dy)", "energy_meV_per_magnetic_atom": 9.3}, {"order": "no moments", "energy_meV_per_magnetic_atom": 22}]}, "ground_state": {"method": "r²SCAN", "program": "our DFT code", "energy_above_hull_meV_per_atom": 19}, "notes_on_the_results": {"notes": ["By their coarse meshes of k-points, the list's energies can be several meV off.", "Its only moments lie outside the 4f shells of Dy. The real crystal's order would be set by the 4f moments, which are left out.", "The crystal's relaxation began in space group P6_3/mmc with 6 atoms in the primitive cell, and didn't keep that symmetry.", "The magnetic order is undecided, since the lowest states are too close to rank with confidence. One of them has opposed spins and no net moment, and the values are for another. DFT often gives a metal weak moments, outside its 4f shells, that the real one lacks, so this one's may not be real.", "This is the lowest state found from ten collinear starts. The list's distances and energies, per Dy, are from rougher runs with fewer k-points, on the structure to which parallel spins first relaxed. With the two compared states relaxed and with the full k-points, the best other state lies 1.4 meV per Dy higher.", "Parallel spins gain 7.4 meV per Dy by a distortion that changes the crystal's symmetry, to which an opposed order led, and the comparison allows for that.", "Its lanthanide's own metal may have a lower magnetic order or stacking than we have counted, which could raise the energy above the hull slightly."]}}